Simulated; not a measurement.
{"material": "amorphous SiO₂/largely crystalline HfO₂ with an oxide layer of 50% Ag and 50% Mg", "family": "dipole layers between amorphous silica and largely crystalline hafnia", "design": {"dopant": "Mg", "codopant": "Ag", "share": 50}, "added_cations_1e14_per_cm2": {"Ag": 3.63, "Mg": 3.63}, "method": "Learned potentials made this structure. NEP89 quenched the two films, and PET-MAD relaxed them, and then, with every mass set to 25 u, melted the middle of the stack at 5000 K, held it at 3200 K for 4.5 ps, cooled it to 1400 K in 9 ps and then to 100 K, and relaxed it. r²SCAN at 500 eV (PAW, Γ point, dipole correction) then relaxed it for up to 12 steps, towards 0.12 eV/Å. Atoms tagged 0 stayed where the potentials put them, and those tagged 2 moved as one body. The undoped stacks' and crystalline oxides' values were calculated beforehand in the DFT code, with the same PAW files. A threshold shift is the vacuum step of a blank, which is the same stack with a layer of HfO₂, less this stack's.", "check_against_measurements": "This method missed its check: for six elements, differences between mean shifts were 0.32 V off, where 0.25 was allowed and predicting no change gives 0.44. That supports a large change's direction, and not its size. The other quantities are unchecked. No measured shift was compared for Ag.", "limits": "There is no silicon channel, gate metal or fixed charge, and the layer was put at the interface by hand. The potentials have no explicit long-range electrostatics. PET-MAD's energies favour large dipoles more than r²SCAN's do, so it probably exaggerates differences between layers. The slab's free faces can set its gap. The melt's height is fixed by an assumed volume for each oxide, which the added thickness mostly repeats.", "note": "This is one small glass. Its step scatters from glass to glass by 0.6 to 1.2 V, depending on the layer, so only the mean of many is a prediction. A state's shares are as the DFT code divides it among the atoms, and another division would give other shares.", "zero_of_the_shifts": "The blank only adds HfO₂ to HfO₂, which should shift nothing, yet its vacuum step lies 0.26 ± 0.05 V from that of the stack with no layer, for an unknown cause. So the zero of these shifts is unsure by about that much, and those from the blank were mostly more negative than the measured ones.", "threshold_shift_of_all_cells_V": {"mean": -0.776, "standard_error": 0.081, "cells": 123, "mean_from_the_stack_with_no_layer": -0.506}, "r2SCAN": {"vacuum_step_hafnia_less_silica_eV": -0.362, "slab_gap_eV": 1.133, "highest_filled_state_shares": {"Si": 0.01, "O": 0.36, "Hf": 0.03, "Mg": 0.0, "Ag": 0.61}, "lowest_empty_state_shares": {"Si": 0.03, "O": 0.34, "Hf": 0.0, "Mg": 0.01, "Ag": 0.62}, "threshold_shift_V": -1.332, "largest_force_left_eV_per_angstrom": 0.101, "dopants": {"Ag": {"effective_coordination_number": 3.06, "oxygen_bond_angstrom": 2.313, "share_of_its_oxygens_on_Si": 0.69, "share_of_its_oxygens_on_Hf": 0.38}, "Mg": {"effective_coordination_number": 3.83, "oxygen_bond_angstrom": 1.979, "share_of_its_oxygens_on_Si": 0.86, "share_of_its_oxygens_on_Hf": 0.29}}, "Si_O_Si_bridges": 40, "oxygens_on_one_Si": 16, "O_O_bonds": 0}, "structure_from_the_learned_potentials": {"cell_angstrom": [10.5, 10.5, 28.0], "elements": "Si O O O O O Si O O O O O Si Si O Si O O O Si O O O Si O Si Si Si O O Si Si O Si Si Si O O O Si Si O Si O O Si O O O O O Si O Si O O O O Si O Si O Si O O O O O O O O O O O O O O O Hf Hf O O O O O Hf Hf Hf Hf O O O O O O O Hf O Hf Hf O Hf O Hf Hf O O O O O Hf O O O O O O Hf O O O Hf O O Hf Hf O Hf O O Hf O Hf Hf O Hf O O O O O O Hf Hf Mg Mg O Ag O O O Ag O Ag Mg Mg O Ag", "tags": "11011111001111111000010010000111011000100000100000101010101000101110011111122212122121211121221121222221222111211212211212111112221221221112221111111111111111", "positions_angstrom": [[0.474, 0.385, 11.083], [7.81, 2.238, 15.481], [5.498, 1.942, 7.635], [6.869, 8.307, 11.487], [6.488, 0.417, 11.209], [3.289, 8.004, 9.718], [2.471, 6.718, 9.248], [1.136, 1.232, 12.313], [8.62, 5.064, 6.535], [3.021, 6.167, 7.841], [5.349, 1.59, 13.165], [1.001, 4.91, 15.838], [5.923, 9.406, 10.803], [8.731, 2.616, 14.191], [2.507, 5.564, 10.392], [7.644, 7.349, 14.732], [8.751, 7.55, 13.619], [2.45, 4.68, 5.632], [6.457, 4.384, 7.864], [3.416, 8.642, 6.096], [3.221, 0.674, 7.275], [8.118, 5.926, 9.139], [1.993, 8.897, 6.892], [6.089, 3.212, 6.813], [6.09, 7.35, 14.182], [8.752, 9.887, 7.157], [2.376, 6.126, 6.326], [6.188, 8.374, 7.647], [5.011, 3.895, 5.809], [3.794, 1.645, 9.725], [2.11, 6.926, 13.147], [6.823, 1.045, 12.787], [9.232, 0.253, 5.858], [0.637, 4.451, 14.353], [0.996, 1.446, 13.929], [0.744, 7.982, 7.419], [3.233, 3.182, 7.628], [9.786, 8.64, 7.33], [0.956, 7.319, 8.934], [7.53, 5.58, 7.651], [8.826, 3.444, 6.436], [0.48, 1.343, 7.475], [0.002, 1.269, 5.916], [3.533, 9.895, 5.066], [1.027, 5.709, 13.307], [3.462, 3.5, 6.028], [7.404, 2.807, 5.965], [4.726, 8.61, 7.029], [8.807, 0.345, 8.476], [3.287, 2.171, 5.122], [3.656, 3.667, 11.753], [3.953, 1.818, 8.177], [1.808, 10.136, 10.45], [2.821, 0.724, 5.669], [9.88, 1.408, 14.31], [9.991, 2.781, 5.508], [7.851, 2.362, 12.834], [9.069, 2.975, 7.978], [3.877, 5.206, 11.414], [6.768, 6.92, 7.229], [9.789, 1.638, 8.535], [0.836, 6.633, 6.488], [2.835, 8.986, 10.93], [7.237, 9.408, 6.983], [4.334, 9.544, 11.334], [9.563, 4.015, 14.131], [0.018, 1.666, 10.005], [3.229, 7.18, 5.415], [1.272, 0.677, 5.154], [2.527, 7.688, 14.536], [1.455, 3.031, 14.09], [6.037, 8.785, 9.237], [0.704, 1.909, 18.376], [9.054, 5.39, 19.328], [8.777, 2.025, 19.262], [10.078, 5.434, 22.885], [2.021, 5.44, 22.924], [7.59, 3.692, 21.116], [2.511, 5.475, 17.027], [0.873, 0.184, 22.505], [5.714, 1.682, 18.039], [10.116, 3.683, 20.928], [2.023, 8.933, 22.924], [3.763, 5.025, 15.257], [4.823, 5.446, 22.866], [4.712, 3.504, 18.737], [3.454, 8.938, 21.39], [10.37, 3.673, 18.853], [1.637, 9.292, 16.524], [3.604, 8.85, 19.343], [4.825, 1.945, 22.868], [0.936, 9.223, 18.624], [10.115, 7.186, 20.928], [4.864, 7.19, 20.908], [10.359, 10.128, 16.559], [3.585, 1.906, 19.362], [8.706, 5.441, 21.412], [4.134, 7.047, 16.857], [8.706, 1.941, 21.412], [0.874, 7.186, 22.507], [7.592, 7.193, 21.117], [6.114, 0.194, 22.5], [4.823, 8.943, 22.864], [10.07, 0.247, 18.587], [0.875, 3.685, 22.507], [2.335, 0.186, 21.106], [4.863, 3.689, 20.912], [3.207, 10.31, 17.134], [7.718, 8.672, 15.759], [1.097, 5.298, 18.62], [6.116, 3.692, 22.499], [9.235, 7.203, 17.451], [8.173, 0.27, 17.442], [7.263, 5.443, 22.929], [3.307, 3.668, 17.41], [2.338, 3.689, 21.11], [10.079, 8.942, 22.884], [7.695, 8.697, 17.759], [3.935, 5.512, 19.128], [2.025, 1.935, 22.924], [5.855, 9.258, 18.292], [6.116, 7.193, 22.497], [9.104, 3.742, 17.287], [1.532, 7.352, 17.154], [4.833, 7.36, 18.758], [4.374, 6.796, 14.879], [7.588, 10.398, 13.6], [3.455, 1.938, 21.392], [7.266, 1.945, 22.934], [7.588, 0.195, 21.118], [8.01, 5.484, 17.5], [7.263, 8.944, 22.93], [3.454, 5.44, 21.392], [4.409, 0.156, 18.672], [2.335, 7.188, 21.105], [8.706, 8.944, 21.411], [8.954, 8.982, 19.309], [6.732, 6.899, 18.294], [1.773, 0.368, 14.811], [4.862, 0.191, 20.911], [10.083, 1.935, 22.881], [10.114, 0.182, 20.925], [0.173, 7.263, 18.768], [7.594, 2.253, 17.535], [6.808, 6.629, 10.486], [4.397, 1.877, 11.502], [9.785, 9.939, 11.413], [1.839, 3.155, 10.235], [6.529, 4.078, 17.938], [1.958, 8.081, 12.002], [7.675, 5.978, 15.618], [10.19, 5.264, 9.554], [5.218, 5.675, 10.745], [4.52, 3.176, 14.447], [8.659, 10.457, 15.371], [8.467, 9.016, 12.442], [3.562, 6.201, 12.749], [2.308, 1.937, 16.54]]}, "structure_after_r2SCAN": {"cell_angstrom": [10.5, 10.5, 28.0], "elements": "Si O O O O O Si O O O O O Si Si O Si O O O Si O O O Si O Si Si Si O O Si Si O Si Si Si O O O Si Si O Si O O Si O O O O O Si O Si O O O O Si O Si O Si O O O O O O O O O O O O O O O Hf Hf O O O O O Hf Hf Hf Hf O O O O O O O Hf O Hf Hf O Hf O Hf Hf O O O O O Hf O O O O O O Hf O O O Hf O O Hf Hf O Hf O O Hf O Hf Hf O Hf O O O O O O Hf Hf Mg Mg O Ag O O O Ag O Ag Mg Mg O Ag", "tags": "11011111001111111000010010000111011000100000100000101010101000101110011111122212122121211121221121222221222111211212211212111112221221221112221111111111111111", "positions_angstrom": [[0.619, 0.376, 10.936], [8.091, 2.156, 15.219], [5.498, 1.942, 7.635], [6.893, 8.321, 11.405], [6.62, 0.417, 11.073], [3.385, 7.979, 9.676], [2.496, 6.735, 9.237], [1.453, 1.192, 12.083], [8.62, 5.064, 6.535], [3.021, 6.167, 7.841], [5.555, 1.606, 13.04], [1.28, 4.793, 15.684], [5.974, 9.438, 10.722], [8.994, 2.567, 13.939], [2.548, 5.576, 10.371], [7.935, 7.171, 14.407], [8.877, 7.325, 13.129], [2.45, 4.68, 5.632], [6.457, 4.384, 7.864], [3.416, 8.642, 6.096], [3.221, 0.674, 7.275], [8.141, 5.917, 9.139], [1.993, 8.897, 6.892], [6.089, 3.212, 6.813], [6.34, 7.185, 13.988], [8.752, 9.887, 7.157], [2.376, 6.126, 6.326], [6.188, 8.374, 7.647], [5.011, 3.895, 5.809], [3.809, 1.66, 9.727], [2.231, 7.009, 13.047], [7.01, 1.05, 12.614], [9.232, 0.253, 5.858], [0.875, 4.428, 14.192], [1.28, 1.455, 13.697], [0.744, 7.982, 7.419], [3.233, 3.182, 7.628], [9.786, 8.64, 7.33], [0.983, 7.343, 8.941], [7.53, 5.58, 7.651], [8.826, 3.444, 6.436], [0.48, 1.343, 7.475], [0.002, 1.269, 5.916], [3.533, 9.895, 5.066], [1.201, 5.757, 13.207], [3.462, 3.5, 6.028], [7.404, 2.807, 5.965], [4.726, 8.61, 7.029], [8.807, 0.345, 8.476], [3.287, 2.171, 5.122], [3.729, 3.714, 11.734], [3.953, 1.818, 8.177], [1.861, 10.085, 10.196], [2.821, 0.724, 5.669], [10.157, 1.369, 14.019], [9.991, 2.781, 5.508], [8.077, 2.34, 12.596], [9.069, 2.975, 7.978], [3.954, 5.234, 11.339], [6.768, 6.92, 7.229], [9.789, 1.638, 8.535], [0.836, 6.633, 6.488], [2.914, 9.027, 10.817], [7.237, 9.408, 6.983], [4.386, 9.617, 11.255], [9.814, 3.972, 13.891], [0.064, 1.687, 9.974], [3.229, 7.18, 5.415], [1.272, 0.677, 5.154], [2.686, 7.779, 14.418], [1.692, 3.048, 13.789], [6.026, 8.876, 9.178], [1.053, 1.784, 18.087], [9.388, 5.286, 19.017], [9.12, 1.899, 18.965], [10.427, 5.311, 22.582], [2.37, 5.316, 22.621], [7.938, 3.568, 20.813], [2.846, 5.384, 16.869], [1.222, 0.061, 22.202], [6.066, 1.559, 17.78], [10.464, 3.56, 20.624], [2.371, 8.81, 22.621], [3.992, 5.05, 15.001], [5.172, 5.322, 22.563], [5.065, 3.372, 18.444], [3.802, 8.815, 21.087], [10.709, 3.536, 18.553], [1.977, 9.138, 16.269], [3.959, 8.737, 19.044], [5.173, 1.822, 22.565], [1.282, 9.116, 18.334], [10.464, 7.062, 20.625], [5.213, 7.067, 20.604], [10.697, 9.996, 16.248], [3.924, 1.779, 19.051], [9.055, 5.318, 21.109], [4.4, 7.008, 16.631], [9.054, 1.818, 21.109], [1.222, 7.063, 22.204], [7.94, 7.07, 20.814], [6.463, 0.07, 22.196], [5.172, 8.82, 22.561], [10.424, 0.127, 18.279], [1.224, 3.562, 22.204], [2.684, 0.062, 20.803], [5.212, 3.566, 20.608], [3.582, 10.152, 16.807], [8.129, 8.513, 15.391], [1.437, 5.163, 18.411], [6.464, 3.569, 22.196], [9.574, 7.069, 17.131], [8.505, 0.149, 17.125], [7.612, 5.32, 22.626], [3.699, 3.553, 17.076], [2.686, 3.566, 20.806], [10.427, 8.818, 22.581], [8.056, 8.572, 17.413], [4.258, 5.394, 18.808], [2.374, 1.812, 22.621], [6.216, 9.133, 17.984], [6.464, 7.07, 22.193], [9.442, 3.609, 16.997], [1.834, 7.211, 16.931], [5.208, 7.261, 18.482], [4.581, 6.811, 14.665], [7.773, 10.39, 13.419], [3.804, 1.815, 21.089], [7.615, 1.822, 22.631], [7.936, 0.072, 20.815], [8.353, 5.352, 17.19], [7.612, 8.821, 22.627], [3.802, 5.317, 21.089], [4.755, 0.027, 18.364], [2.684, 7.065, 20.802], [9.054, 8.821, 21.107], [9.293, 8.84, 18.986], [7.078, 6.782, 17.939], [2.093, 0.398, 14.557], [5.211, 0.068, 20.608], [10.432, 1.812, 22.577], [10.462, 0.058, 20.622], [0.462, 7.136, 18.495], [7.929, 2.133, 17.271], [6.946, 6.535, 10.633], [4.416, 1.91, 11.499], [9.936, 9.958, 11.343], [1.817, 3.237, 10.317], [6.864, 3.957, 17.626], [2.03, 8.167, 11.918], [8.062, 5.817, 15.291], [10.172, 5.369, 9.788], [5.293, 5.663, 10.645], [4.739, 3.125, 14.376], [8.973, 10.398, 15.106], [8.566, 8.996, 12.236], [3.687, 6.318, 12.61], [2.789, 1.816, 16.21]]}, "run_times": ["melt and quench of 2 cells with the learned potential PET-MAD, 64 runs (158 atoms): 2,712 to 5,168 s each on 4 vCPUs (AMD EPYC, Intel Xeon).", "r²SCAN relaxation, 124 runs (158 atoms): 103 to 993 s each on 16 vCPUs (AMD EPYC, Intel Xeon).", "HSE06 single point, 3 runs (158 atoms): 887 to 1,082 s each on 16 vCPUs (Intel Xeon)."]}